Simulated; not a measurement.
{"material": "Mn₃PtN on ZnO(0001)", "family": "contacts to zinc oxide and gallium oxide", "design": {"semiconductor": "ZnO", "face": "(0001)", "contact": "Mn3PtN"}, "method": "Our DFT code. The contact is strained by up to 7% to fit the semiconductor's face, in up to eight orientations. For each, the learned potential PET-MAD searches where the two crystals end and how their outer atoms lie. Cells are ranked by its interface energy plus its energy for straining 1 nm of the contact. The lowest four, of those within 0.4 J/m² of the lowest, are relaxed in r²SCAN with PAW at 480 eV. Each alternates semiconductor and contact, with no vacuum and two interfaces, which are searched separately. Unless the face is polar, its barrier is the mean of the two. The electrostatic potential in the semiconductor's middle places the bulk's HSE06 band edges against r²SCAN's Fermi level, and the result is the mean over the cells. A cell's k-mesh is shifted to leave out the zone's centre and its other high-symmetry points, so that r²SCAN's narrow gap holds the Fermi level back less. VASP supplied the edges' small steps from the k-mesh to the true extrema, and the valence edge's rise by spin–orbit coupling.", "check_against_measurements": {"summary": "This method failed its comparison with measurements on such contacts. Against published electron barriers of 28 contacts on ZnO and β-Ga₂O₃, it was 0.57 eV off (root mean square), and 0.28 eV too low on average. The difference between two contacts was 0.75 eV off, which is worse than the 0.25 eV of predicting none, as it makes barriers vary with the metal far more than measured ones do. Compounds and interface energies are unchecked. That comparison came before the search was made to favour stoichiometric faces, and a rerun of most of its cases was still worse than predicting none. The calculated gaps of ZnO and β-Ga₂O₃ are only 2.50 and 4.19 eV, against a measured 3.35 (as quoted in Allen's thesis, University of Canterbury, 2008) and 4.88 (as quoted by Mock et al., Physical Review B 96, 245205, 2017), so hole barriers are probably too low. So these values are this method's, and aren't known to be a real contact's.", "properties": {}}, "no_result": "2 of its 2 cells gave no result, as their electrons didn't reach self-consistency, their distances or energies were impossible, or their runs were lost.", "run_times": ["structure search with the learned potential PET-MAD, 2 runs (77 to 142 atoms): 377 to 1,135 s each on 16 vCPUs (AMD EPYC)."]}